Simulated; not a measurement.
{"formula": "ScPt6Sn", "space_group": "P4/mmm", "property": "optical response and colour of a metal", "method": {"name": "r²SCAN", "program": "dft", "known_error": "In our tests on 21 metals, its reflectance near 633 nm missed the measured one by 4 percentage points in the median, but by 19 to 28 in copper, TiN and AuAl₂, and in an earlier test by 38 in VN."}, "notes": ["The spectrum is that of independent particles, without local fields or spin–orbit coupling. The free electrons' damping isn't calculated, but taken as 0.1 eV. The transitions between bands are smeared by 0.1 eV, and their lifetimes, which would smooth peaks and dips, are left out.", "A reflectance is a flat surface's at normal incidence, and the colour is that of its mirror reflection in daylight. They and ε are means over polarisations. The film is free-standing and has that mean ε, and the sunlight is AM1.5G. The sphere is far smaller than the wavelength, and a value for a range is a mean over photon energy. The dip is the lowest clear local minimum from 390 to 750 nm, and its place is only rough.", "The lowest plasmon is taken as the first energy at which ε₁ rises through zero with an ε₂ under 2, or under 5 if that zero is sharp. The strongest peak of energy loss can lie far higher. Over 8 eV ε₁ often grazes zero, so the plasmon can be many eV wide, and another zero could have counted. Its energy hasn't been tested against measurement."], "values": {"unscreened_plasma_energy_of_free_electrons_eV": 3.69, "least_unscreened_plasma_energy_over_polarisations_eV": 3.64, "polarisation_of_plasmon_and_onset": "none, as they are those of the mean ε", "lowest_plasmon_eV": 23.14, "interband_onset_eV": null, "reflectance_percent": {"450 nm": 66, "550 nm": 56, "633 nm": 58, "650 nm": 59}, "permittivity_at_633_nm": {"ε1": 3.4, "ε2": 29}, "dip_in_reflectance": {"wavelength_nm": 580, "reflectance_percent": 55}, "interband_ε2": {"0.5 eV": 21, "0.75 eV": 22, "1 eV": 21, "1.25 eV": 30, "1.5 eV": 40, "2 eV": 27, "3 eV": 17, "5 eV": 9.0}, "colour_CIELAB": {"L*": 80, "a*": 2, "b*": -6, "C*": 7}, "sunlight_absorbed_by_an_opaque_piece_percent": 42, "daylight_through_a_10_nm_film_percent": 15, "width_of_hyperbolic_range_eV": 0.0, "absorption_of_a_small_sphere_in_water_um2_per_um3": {"400 to 700 nm": 9.7, "700 to 1350 nm": 2.7}, "mean_interband_ε2_from_800_to_2500_nm": 26}, "structure": {"cell": {"a": 3.998, "c": 8.021}, "sites": [["Sc", "1a", 0, 0, 0], ["Pt", "1c", 0.5, 0.5, 0], ["Pt", "1d", 0.5, 0.5, 0.5], ["Pt", "4i", 0, 0.5, 0.2456], ["Sn", "1b", 0, 0, 0.5]], "relaxed_in": "r²SCAN", "starting_structure": "a calculated one from the Alexandria database"}, "ground_state": {"method": "r²SCAN", "program": "dft", "energy_above_hull_meV_per_atom": 0, "magnetic_order": "none"}, "notes_on_the_results": {"notes": ["The free electrons' plasma energy is 3.69 eV (3.6 across c and 3.8 along c). The mean ε₁ first rises through zero at 0.60 eV, but with an ε₂ of 27 that is too damped to count as a plasmon. The lowest zero that is sharp, or has little loss, is the plasmon at 23.14 eV.", "Up to 8 eV, the mean ε₂ of the transitions between bands has local peaks of 43 at 1.6 eV and 34 at 2.6 eV. It is already over 1 at 0.3 eV, the lowest energy that is looked at, so no onset is given. A clear window, in which it stays under 1 just above the plasmon, is looked for only where the plasmon lies under 5 eV.", "At 633 nm, by axis, ε is 5.5 + 29i across c and −0.74 + 28i along c. Depending on the polarisation, it reflects 57% across c and 59% along c, a contrast of 3 points by the unrounded values.", "The absorption of a small sphere of it in water has no strong, clear peak between 0.5 and 5 eV, but rises to 60 μm² per μm³ by 5 eV. The sphere's plasmon needs ε₁ near −3.5 and a small ε₂.", "From 1.81 eV to 1.97 eV, ε₁ is negative for one polarisation and positive for another. But to count as hyperbolic it has to be larger in size than ε₂ in both, and no such range is 0.05 eV wide. Within that stretch it comes nearest at 1.88 eV, where ε is 5.0 + 31i across c and −2.4 + 34i along c."]}, "run_times": {"this_property": ["r²SCAN single point with independent-particle optics (8 atoms, 486 k-points, 74 empty bands, k·p interpolation between the k-points): 17 min on 4 vCPUs (AMD EPYC)."]}}